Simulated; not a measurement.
{"series": "Decomposition of M(PF3)4 in the gas", "what_changes": "the metal M", "about": "These values are gathered from the members' own records, and the series may have further members that aren't given here. A pair of members is compared in the methods that have both. The methods disagree on it if two put it in opposite orders, each by more than any stated margin, and it's otherwise too close to tell if one is within that margin. Signs are counted likewise. A percentage is null where the mean size is within the margin. Agreement between methods doesn't show that they're right.", "quantities": [{"quantity": "log10 of the forward rate per second of the first step of decomposition, or of a ceiling on it, at 300 °C", "methods_and_checks": ["Single points in Gaussian bases in the DFT code, on PBE0-D3(BJ) structures, for the single steps that a search with the learned potential OrbMol-v2 found likeliest. Saddles have transition-state theory's rates, and bonds that break without one a ceiling, from rejoining at every collision. The rates are for 10 Pa of the vapour in 100 Pa of N2, and are forward ones alone, so less is lost where the products rejoin. Surfaces, chains and routes of several steps aren't counted, and can be far faster. Against 5 measured rates of silanes' and aluminium alkyls' eliminations at high pressure, the rates were off by a mean factor of 18.1 in ωB97M-V, 19.8 in PBE0-D3(BJ) and 86.0 in r²SCAN-D4. As free-energy barriers, in ωB97M-V, 8 differences between them of over 0.2 eV (0.68 on average) were 29% off, and 100% had the right sign. So ωB97M-V missed our pass mark (tenfold, with differences under 50% off and 85% right in sign). No transition metal's rate was checked, nor the slowing at low pressure."], "members": [{"member": "Ni(PF3)4", "note": "In ωB97M-V at 300 °C the fastest is Ni(PF3)4 → Ni(PF3)3 + PF3, which has only a ceiling. It's for single molecules, with no oligomer counted. Its own record has doubts.", "ωB97M-V": 6.3, "PBE0-D3(BJ)": 6.0, "r²SCAN-D4": 4.1, "ωB97M(2)": 2.8, "CCSD(T)": 5.4}, {"member": "Pt(PF3)4", "note": "In ωB97M-V at 300 °C the fastest is Pt(PF3)4 → Pt(PF3)3 + PF3, which has only a ceiling. It's for single molecules, with no oligomer counted.", "ωB97M-V": 6.7, "PBE0-D3(BJ)": 6.6, "r²SCAN-D4": 6.5, "ωB97M(2)": 6.6, "CCSD(T)": 6.7}], "agreement": {"margin": 0.5, "all methods": {"on_each_member's_sign": {"agree": 2, "disagree": 0}, "on_each_pair's_order": {"agree": 0, "disagree": 0, "too_close_to_tell": 1}}, "PBE0-D3(BJ) against ωB97M-V": {"on_each_member's_sign": {"agree": 2, "disagree": 0}, "on_each_pair's_order": {"agree": 0, "disagree": 0, "too_close_to_tell": 1}, "mean_difference": -0.2, "mean_absolute_difference_as_percent_of_the_mean_size": 3.1, "mean_absolute_difference_in_changes_between_members_as_percent_of_their_mean_size": null}, "r²SCAN-D4 against ωB97M-V": {"on_each_member's_sign": {"agree": 2, "disagree": 0}, "on_each_pair's_order": {"agree": 0, "disagree": 0, "too_close_to_tell": 1}, "mean_difference": -1.2, "mean_absolute_difference_as_percent_of_the_mean_size": 18.5, "mean_absolute_difference_in_changes_between_members_as_percent_of_their_mean_size": null}, "ωB97M(2) against ωB97M-V": {"on_each_member's_sign": {"agree": 2, "disagree": 0}, "on_each_pair's_order": {"agree": 0, "disagree": 0, "too_close_to_tell": 1}, "mean_difference": -1.8, "mean_absolute_difference_as_percent_of_the_mean_size": 27.7, "mean_absolute_difference_in_changes_between_members_as_percent_of_their_mean_size": null}, "CCSD(T) against ωB97M-V": {"on_each_member's_sign": {"agree": 2, "disagree": 0}, "on_each_pair's_order": {"agree": 0, "disagree": 0, "too_close_to_tell": 1}, "mean_difference": -0.45, "mean_absolute_difference_as_percent_of_the_mean_size": 6.9, "mean_absolute_difference_in_changes_between_members_as_percent_of_their_mean_size": null}}}]}